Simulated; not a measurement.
{"material": "amorphous SiO₂/largely crystalline HfO₂ with an oxide layer of 75% Sn and 25% Ag", "family": "dipole layers between amorphous silica and largely crystalline hafnia", "design": {"dopant": "Sn", "codopant": "Ag", "share": 25}, "added_cations_1e14_per_cm2": {"Ag": 1.81, "Sn": 5.44}, "method": "Learned potentials made this structure. NEP89 quenched the two films, and PET-MAD relaxed them, and then, with every mass set to 25 u, melted the middle of the stack at 5000 K, held it at 3200 K for 4.5 ps, cooled it to 1400 K in 9 ps and then to 100 K, and relaxed it. r²SCAN at 500 eV (PAW, Γ point, dipole correction) then relaxed it for up to 12 steps, towards 0.12 eV/Å. Atoms tagged 0 stayed where the potentials put them, and those tagged 2 moved as one body. The undoped stacks' and crystalline oxides' values were calculated beforehand in the DFT code, with the same PAW files. A threshold shift is the vacuum step of a blank, which is the same stack with a layer of HfO₂, less this stack's.", "check_against_measurements": "This method missed its check: for six elements, differences between mean shifts were 0.32 V off, where 0.25 was allowed and predicting no change gives 0.44. That supports a large change's direction, and not its size. The other quantities are unchecked. No measured shift was compared for Ag. No measured shift was compared for Sn.", "limits": "There is no silicon channel, gate metal or fixed charge, and the layer was put at the interface by hand. The potentials have no explicit long-range electrostatics. PET-MAD's energies favour large dipoles more than r²SCAN's do, so it probably exaggerates differences between layers. The slab's free faces can set its gap. The melt's height is fixed by an assumed volume for each oxide, which the added thickness mostly repeats.", "note": "This is one small glass. Its step scatters from glass to glass by 0.6 to 1.2 V, depending on the layer, so only the mean of many is a prediction. A state's shares are as the DFT code divides it among the atoms, and another division would give other shares.", "zero_of_the_shifts": "The blank only adds HfO₂ to HfO₂, which should shift nothing, yet its vacuum step lies 0.26 ± 0.05 V from that of the stack with no layer, for an unknown cause. So the zero of these shifts is unsure by about that much, and those from the blank were mostly more negative than the measured ones. This layer's mean shift is negative from the blank and positive from the stack with no layer, so the calculation doesn't show which way it moves a threshold.", "threshold_shift_of_all_cells_V": {"mean": -0.268, "standard_error": 0.071, "cells": 116, "mean_from_the_stack_with_no_layer": 0.018}, "left_out_of_the_mean_because": "the gap was under 0.2 eV", "r2SCAN": {"vacuum_step_hafnia_less_silica_eV": -0.68, "slab_gap_eV": 0.004, "highest_filled_state_shares": {"O": 0.93, "Si": 0.04, "Hf": 0.0, "Sn": 0.0, "Ag": 0.03}, "lowest_empty_state_shares": {"O": 0.66, "Si": 0.01, "Hf": 0.01, "Sn": 0.0, "Ag": 0.31}, "threshold_shift_V": -0.596, "largest_force_left_eV_per_angstrom": 0.063, "dopants": {"Ag": {"effective_coordination_number": 2.49, "oxygen_bond_angstrom": 2.192, "share_of_its_oxygens_on_Si": 1.0, "share_of_its_oxygens_on_Hf": 0.0}, "Sn": {"effective_coordination_number": 4.21, "oxygen_bond_angstrom": 2.029, "share_of_its_oxygens_on_Si": 0.55, "share_of_its_oxygens_on_Hf": 0.41}}, "Si_O_Si_bridges": 41, "oxygens_on_one_Si": 15, "O_O_bonds": 0}, "structure_from_the_learned_potentials": {"cell_angstrom": [10.5, 10.5, 29.0], "elements": "O O O O O O Si O Si Si Si O O O O O Si Si Si O O O O O O Si Si Si O O O Si O O O O Si O O O O Si O O O O Si Si O O Si Si O O Si O O O O O Si Si Si Si O O O Si O O O Si O O Hf O O Hf Hf Hf O O O Hf O O O O Hf O O O Hf O O Hf O O O O Hf O Hf O O Hf O O O O O O Hf Hf Hf O Hf Hf O O O Hf Hf O Hf O O O Hf O Hf O O O O O O O O Hf Hf O O Hf Sn O Sn O O O Sn O Sn O Ag O O Sn O O Ag O O Sn O", "tags": "010001100100101110101101100111011110100001101111011100001100000110101010222211121121122122122121222111221222211122111111122211121211212121222211111111111111111111111", "positions_angstrom": [[2.609, 7.785, 8.151], [5.829, 5.438, 11.621], [5.663, 5.964, 8.368], [4.306, 8.141, 6.202], [8.296, 1.01, 6.039], [7.084, 7.796, 12.17], [10.486, 1.961, 15.085], [8.242, 5.737, 7.362], [5.286, 4.387, 8.301], [9.64, 4.005, 11.431], [10.488, 8.053, 6.316], [6.395, 3.799, 7.292], [5.636, 3.729, 9.747], [2.153, 3.563, 5.582], [8.045, 4.244, 11.358], [2.133, 8.249, 10.419], [1.089, 6.232, 12.766], [8.825, 5.439, 5.876], [1.214, 7.77, 9.121], [3.838, 4.085, 7.639], [5.918, 0.475, 10.607], [0.364, 7.637, 12.596], [0.274, 1.742, 5.872], [7.957, 0.837, 12.473], [5.463, 0.62, 13.277], [6.728, 1.001, 6.369], [0.624, 3.317, 6.117], [4.545, 9.32, 16.454], [7.352, 6.864, 9.791], [10.017, 2.647, 12.182], [6.477, 1.127, 7.997], [6.255, 10.452, 9.099], [1.319, 8.879, 15.132], [7.779, 9.789, 9.21], [6.088, 2.722, 12.01], [6.797, 8.0, 7.386], [0.852, 4.466, 9.123], [1.538, 8.068, 5.798], [9.853, 0.628, 8.067], [2.889, 5.972, 6.127], [6.051, 10.086, 5.945], [3.261, 7.683, 11.388], [0.03, 9.128, 9.776], [4.785, 4.361, 5.222], [0.091, 1.153, 16.477], [2.056, 3.646, 9.931], [6.42, 1.111, 12.06], [9.389, 10.215, 9.403], [9.567, 6.902, 5.578], [9.992, 4.02, 9.866], [9.644, 1.038, 12.285], [6.299, 6.967, 11.099], [9.976, 4.324, 5.547], [4.895, 9.647, 8.267], [7.15, 6.618, 8.18], [6.222, 2.207, 5.385], [5.224, 1.707, 18.335], [1.074, 6.051, 9.319], [7.487, 4.775, 5.113], [0.604, 3.731, 7.671], [3.409, 4.463, 6.105], [5.507, 8.925, 6.948], [6.265, 3.812, 5.671], [6.464, 4.03, 11.157], [3.172, 8.616, 12.712], [0.049, 7.833, 7.968], [9.432, 3.205, 15.205], [2.859, 7.511, 6.567], [0.129, 5.067, 12.184], [9.984, 9.557, 5.967], [0.679, 0.183, 12.085], [9.77, 0.587, 6.46], [8.728, 3.538, 21.873], [1.735, 8.789, 21.88], [6.978, 10.202, 22.358], [3.478, 1.143, 23.887], [10.426, 4.616, 20.293], [3.438, 0.747, 18.501], [1.754, 3.377, 19.748], [5.23, 2.29, 23.461], [0.185, 6.328, 16.41], [5.869, 9.684, 15.577], [3.483, 8.834, 23.838], [10.336, 0.578, 18.318], [1.68, 10.147, 18.311], [1.731, 6.067, 22.07], [6.981, 6.393, 23.882], [0.03, 7.442, 19.798], [6.98, 4.952, 22.357], [1.73, 3.539, 21.875], [7.044, 2.128, 20.008], [5.233, 3.536, 21.874], [3.479, 10.202, 22.361], [8.567, 7.04, 18.246], [8.73, 8.787, 21.876], [6.896, 5.849, 18.414], [10.481, 6.393, 23.884], [5.228, 0.815, 22.072], [6.98, 1.144, 23.882], [2.421, 2.448, 17.776], [10.431, 6.024, 18.28], [8.656, 9.905, 18.248], [8.729, 2.29, 23.458], [3.481, 3.585, 23.832], [3.451, 7.386, 20.034], [1.732, 7.538, 23.462], [1.73, 0.817, 22.072], [10.479, 1.145, 23.885], [3.482, 6.391, 23.883], [1.777, 5.928, 14.172], [0.121, 2.118, 19.627], [3.466, 4.669, 20.265], [10.48, 10.204, 22.361], [3.48, 4.952, 22.356], [8.692, 8.463, 19.729], [1.444, 2.672, 14.794], [5.202, 3.186, 19.803], [3.507, 5.898, 18.541], [9.0, 4.461, 18.137], [3.4, 2.114, 20.059], [6.921, 1.664, 16.278], [5.231, 7.539, 23.458], [1.73, 2.29, 23.46], [10.479, 8.835, 23.836], [5.22, 8.423, 19.784], [3.513, 9.945, 20.182], [6.992, 4.981, 16.586], [8.73, 0.814, 22.07], [1.74, 8.606, 19.7], [5.228, 8.787, 21.873], [7.0, 0.751, 18.506], [5.087, 4.507, 18.37], [5.231, 6.064, 22.068], [7.079, 4.655, 20.124], [6.977, 8.836, 23.833], [1.956, 7.369, 18.019], [6.98, 3.586, 23.834], [8.601, 1.991, 18.104], [10.477, 3.586, 23.831], [10.48, 4.954, 22.357], [8.731, 7.539, 23.461], [8.731, 6.066, 22.07], [10.437, 9.914, 20.214], [8.834, 3.302, 19.788], [3.017, 4.002, 11.707], [5.26, 7.013, 18.243], [8.052, 3.367, 16.532], [3.797, 7.997, 16.052], [4.758, 7.539, 10.799], [4.371, 2.923, 15.11], [1.942, 7.095, 15.859], [5.012, 9.605, 18.052], [5.315, 1.211, 15.176], [9.447, 0.847, 10.568], [1.3, 1.37, 10.127], [9.952, 0.903, 13.977], [2.548, 6.152, 11.776], [2.741, 3.47, 16.056], [1.644, 4.843, 18.451], [6.945, 7.412, 20.096], [6.393, 8.673, 13.827], [6.852, 9.956, 20.123], [3.767, 0.304, 16.303], [1.321, 9.246, 13.237], [3.119, 5.379, 16.454]]}, "structure_after_r2SCAN": {"cell_angstrom": [10.5, 10.5, 29.0], "elements": "O O O O O O Si O Si Si Si O O O O O Si Si Si O O O O O O Si Si Si O O O Si O O O O Si O O O O Si O O O O Si Si O O Si Si O O Si O O O O O Si Si Si Si O O O Si O O O Si O O Hf O O Hf Hf Hf O O O Hf O O O O Hf O O O Hf O O Hf O O O O Hf O Hf O O Hf O O O O O O Hf Hf Hf O Hf Hf O O O Hf Hf O Hf O O O Hf O Hf O O O O O O O O Hf Hf O O Hf Sn O Sn O O O Sn O Sn O Ag O O Sn O O Ag O O Sn O", "tags": "010001100100101110101101100111011110100001101111011100001100000110101010222211121121122122122121222111221222211122111111122211121211212121222211111111111111111111111", "positions_angstrom": [[2.609, 7.785, 8.151], [5.696, 5.428, 11.585], [5.663, 5.964, 8.368], [4.306, 8.141, 6.202], [8.296, 1.01, 6.039], [6.777, 7.876, 12.135], [9.946, 1.685, 15.089], [8.242, 5.737, 7.362], [5.286, 4.387, 8.301], [9.48, 3.869, 11.41], [10.488, 8.053, 6.316], [6.395, 3.799, 7.292], [5.551, 3.696, 9.74], [2.153, 3.563, 5.582], [7.919, 4.231, 11.249], [1.844, 8.132, 10.371], [0.821, 6.156, 12.733], [8.825, 5.439, 5.876], [1.267, 7.479, 9.01], [3.838, 4.085, 7.639], [5.693, 0.52, 10.568], [0.049, 7.526, 12.516], [0.274, 1.742, 5.872], [7.676, 0.685, 12.456], [5.149, 0.544, 13.208], [6.728, 1.001, 6.369], [0.624, 3.317, 6.117], [3.973, 9.082, 16.378], [7.231, 6.903, 9.819], [9.715, 2.556, 12.295], [6.477, 1.127, 7.997], [6.131, 10.491, 9.093], [0.776, 8.695, 15.132], [7.606, 9.8, 9.205], [5.95, 2.718, 12.051], [6.797, 8.0, 7.386], [0.828, 4.275, 9.166], [1.538, 8.068, 5.798], [9.853, 0.628, 8.067], [2.889, 5.972, 6.127], [6.051, 10.086, 5.945], [2.973, 7.685, 11.431], [-0.382, 9.174, 9.853], [4.785, 4.361, 5.222], [-0.533, 0.862, 16.462], [2.035, 3.529, 10.015], [6.167, 1.082, 12.053], [9.15, 10.358, 9.378], [9.567, 6.902, 5.578], [9.962, 3.802, 9.874], [9.321, 0.95, 12.21], [6.076, 6.966, 11.042], [9.976, 4.324, 5.547], [4.895, 9.647, 8.267], [7.15, 6.618, 8.18], [6.222, 2.207, 5.385], [4.573, 1.38, 18.314], [1.069, 5.868, 9.235], [7.487, 4.775, 5.113], [0.604, 3.731, 7.671], [3.409, 4.463, 6.105], [5.507, 8.925, 6.948], [6.265, 3.812, 5.671], [6.339, 4.002, 11.152], [2.771, 8.679, 12.692], [0.049, 7.833, 7.968], [8.696, 2.739, 15.052], [2.859, 7.511, 6.567], [-0.025, 4.947, 12.096], [9.984, 9.557, 5.967], [0.283, -0.019, 11.886], [9.77, 0.587, 6.46], [8.06, 3.174, 21.839], [1.067, 8.425, 21.846], [6.31, 9.839, 22.325], [2.81, 0.779, 23.853], [9.754, 4.276, 20.238], [2.782, 0.434, 18.468], [1.089, 3.054, 19.73], [4.562, 1.926, 23.427], [-0.346, 6.116, 16.399], [5.282, 9.49, 15.477], [2.815, 8.47, 23.804], [9.661, 0.227, 18.303], [1.026, 9.854, 18.29], [1.063, 5.704, 22.037], [6.313, 6.03, 23.849], [-0.589, 7.094, 19.696], [6.312, 4.589, 22.323], [1.062, 3.176, 21.842], [6.386, 1.763, 20.004], [4.565, 3.172, 21.84], [2.811, 9.838, 22.328], [7.907, 6.648, 18.215], [8.062, 8.423, 21.843], [6.192, 5.522, 18.395], [9.813, 6.03, 23.851], [4.56, 0.452, 22.039], [6.312, 0.78, 23.849], [1.818, 2.168, 17.747], [9.751, 5.659, 18.236], [7.988, 9.537, 18.217], [8.061, 1.927, 23.424], [2.813, 3.221, 23.798], [2.787, 7.037, 20.04], [1.064, 7.174, 23.429], [1.062, 0.453, 22.038], [9.811, 0.781, 23.851], [2.814, 6.028, 23.849], [1.397, 5.807, 14.165], [-0.522, 1.772, 19.587], [2.81, 4.305, 20.223], [9.812, 9.84, 22.327], [2.812, 4.589, 22.323], [8.036, 8.097, 19.696], [0.812, 2.546, 14.869], [4.541, 2.83, 19.785], [2.862, 5.572, 18.55], [8.477, 4.032, 18.037], [2.725, 1.757, 20.033], [6.265, 1.396, 16.265], [4.563, 7.176, 23.425], [1.062, 1.926, 23.427], [9.811, 8.471, 23.802], [4.559, 8.095, 19.755], [2.88, 9.594, 20.113], [6.382, 4.602, 16.574], [8.062, 0.45, 22.036], [1.095, 8.3, 19.682], [4.56, 8.424, 21.84], [6.329, 0.394, 18.514], [4.437, 4.17, 18.344], [4.563, 5.701, 22.034], [6.451, 4.292, 20.047], [6.309, 8.472, 23.799], [1.464, 7.151, 17.95], [6.312, 3.223, 23.801], [7.935, 1.618, 18.092], [9.809, 3.222, 23.798], [9.812, 4.59, 22.324], [8.063, 7.176, 23.428], [8.063, 5.702, 22.037], [9.767, 9.548, 20.159], [8.179, 2.945, 19.769], [2.952, 4.023, 11.822], [4.58, 6.705, 18.199], [7.475, 3.003, 16.524], [3.282, 7.757, 15.898], [4.491, 7.517, 10.857], [3.696, 2.67, 14.979], [1.417, 6.9, 15.867], [4.422, 9.302, 17.972], [4.709, 1.015, 15.135], [9.121, 1.021, 10.499], [1.227, 1.386, 10.386], [9.745, 0.586, 13.869], [2.337, 6.14, 11.838], [2.167, 3.242, 16.094], [1.002, 4.549, 18.42], [6.274, 7.047, 20.039], [5.846, 8.648, 13.701], [6.182, 9.587, 20.093], [3.175, 0.051, 16.227], [0.838, 9.176, 13.276], [2.553, 5.135, 16.458]]}, "run_times": ["melt and quench of 2 cells with the learned potential PET-MAD, 64 runs (165 atoms): 2,189 to 5,012 s each on 4 vCPUs (AMD EPYC, Intel Xeon).", "r²SCAN relaxation, 127 runs (165 atoms): 136 to 1,533 s each on 16 vCPUs (AMD EPYC, Intel Xeon).", "HSE06 single point, 4 runs (165 atoms): 758 to 1,166 s each on 16 vCPUs (Intel Xeon)."]}